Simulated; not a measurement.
{"formula": "LiFeGe2O6", "space_group": "C2/c", "property": "phonon spectrum", "method": {"name": "harmonic phonons by finite displacements in r²SCAN+U", "program": "The DFT code for the forces and phonopy 4.13 for the interpolation, with our own scripts for the force constants and sums", "known_error": "In our tests of r²SCAN on magnetic insulators, mostly with a U, the highest optical frequency at Γ, without any longitudinal shift, was typically 1% from the measured one and at worst 35% (17 crystals), and the entropy, which lacks the spins' part, up to 22% too low (4)."}, "notes": ["The force constants are from frozen waves at 6 distinct wavevectors, on a superlattice that is at least 10 Å across.", "The LO–TO splitting is from Born charges and ε∞ found by perturbation theory with PBEsol+U, on the crystal as relaxed in PBEsol+U, with a U of 3.5 eV on Fe, so the longitudinal modes and the highest frequency are less sure than the rest.", "The optical frequencies at Γ are without the shift of the longitudinal modes.", "The sums over the modes are given whether or not the crystal survives to each temperature, and leave out anharmonicity, thermal expansion and the spins' part.", "An instability between the calculated wavevectors could be missed, as could a weak one to a uniform strain.", "The Debye temperature is that of a Debye spectrum with the same mean frequency, and can lie far from the usual one, which rests on the sound waves.", "The dispersion's lines are in the reciprocal axes of the conventional cell, and run from Γ up to the wave that doubles the primitive cell. A point with * is interpolated, which is least sure for the lowest branches, and can make a real mode imaginary. At ζ = 0 the longitudinal modes have their shift for that direction.", "Wavevectors q are in the reciprocal axes of the conventional cell.", "The remaining notes are on the crystal's structure and ground state.", "In our tests on oxides, the gap in r²SCAN with a U missed measured ones by 0.5 eV on average, and was about as often too wide as too narrow.", "r²SCAN+U can choose the wrong magnetic order, or give one to a crystal that really has none."], "caution": "The crystal's structure or ground state is in some doubt; see the notes after the results.", "structure": {"cell": {"a": 9.68, "b": 8.848, "c": 5.223, "beta": 102.96}, "sites": [["Li", "4e", 0, 0.2361, 0.25], ["Fe", "4e", 0, 0.6019, 0.25], ["Ge", "8f", 0.2009, 0.0921, 0.7812], ["O", "8f", 0.1124, 0.4183, 0.1263], ["O", "8f", 0.1226, 0.2534, 0.63], ["O", "8f", 0.1402, 0.0639, 0.0735]], "relaxed_in": "r²SCAN+U (U = 2.5 eV on Fe)", "starting_structure": "a calculated one from the Materials Project"}, "values": {"has_imaginary_modes": false, "highest_frequency_cm-1": 897, "optical_frequencies_at_gamma_cm-1": [86, 109, 142, 158, 160, 170, 174, 184, 198, 211, 220, 223, 229, 233, 240, 248, 256, 259, 264, 273, 283, 284, 302, 303, 322, 329, 343, 348, 351, 362, 363, 372, 381, 384, 400, 424, 437, 457, 466, 487, 503, 541, 560, 583, 591, 689, 695, 707, 749, 764, 764, 782, 811, 817, 843, 846, 846], "highest_longitudinal_frequency_at_gamma_cm-1": 895, "frequencies_at_zone_boundary_cm-1": {"q = (1/2, 1/2, 0)": [53, 73, 76, 99, 120, 136, 156, 160, 161, 177, 196, 197, 199, 212, 228, 238, 240, 242, 252, 253, 264, 268, 273, 276, 283, 314, 315, 322, 330, 340, 358, 359, 362, 363, 376, 392, 394, 408, 429, 431, 455, 473, 480, 513, 544, 567, 586, 594, 695, 710, 735, 753, 764, 765, 779, 813, 836, 850, 850, 889], "q = (1, 0, 0)": [57, 80, 99, 103, 114, 138, 142, 177, 178, 184, 193, 205, 209, 210, 211, 230, 233, 241, 249, 254, 256, 264, 275, 289, 298, 299, 318, 327, 332, 334, 352, 358, 360, 366, 380, 390, 403, 408, 440, 444, 449, 455, 464, 518, 536, 572, 580, 600, 697, 711, 727, 763, 765, 773, 796, 806, 819, 841, 855, 896], "q = (1/2, 1/2, 1/2)": [94, 111, 118, 123, 130, 146, 156, 157, 170, 178, 193, 203, 206, 210, 225, 225, 233, 235, 240, 245, 250, 255, 262, 284, 289, 298, 305, 307, 324, 331, 340, 348, 362, 362, 386, 391, 413, 414, 436, 446, 463, 473, 481, 511, 568, 583, 584, 591, 690, 692, 729, 730, 771, 780, 805, 824, 836, 846, 853, 854], "q = (0, 0, 1/2)": [95, 95, 112, 112, 140, 140, 157, 157, 182, 182, 190, 190, 203, 203, 221, 221, 230, 230, 248, 248, 253, 253, 269, 269, 287, 287, 304, 304, 325, 325, 344, 344, 364, 364, 392, 392, 419, 419, 437, 437, 468, 468, 511, 511, 575, 575, 581, 581, 694, 694, 731, 731, 777, 777, 814, 814, 836, 836, 854, 854], "q = (1, 0, 1/2)": [107, 107, 123, 123, 148, 148, 161, 161, 172, 172, 186, 186, 203, 203, 223, 223, 232, 232, 245, 245, 259, 259, 289, 289, 293, 293, 320, 320, 325, 325, 338, 338, 360, 360, 383, 383, 418, 418, 435, 435, 464, 464, 491, 491, 565, 565, 598, 598, 692, 692, 728, 728, 775, 775, 818, 818, 840, 840, 857, 857]}, "dispersion_cm-1": {"(ζ, 0, 0)": {"ζ = 0": [0, 0, 0, 86, 109, 142, 158, 160, 170, 174, 188, 198, 211, 220, 223, 229, 233, 244, 247, 256, 264, 273, 283, 284, 299, 302, 303, 329, 332, 343, 351, 358, 362, 371, 372, 383, 384, 399, 424, 450, 457, 466, 487, 503, 558, 560, 583, 591, 695, 707, 749, 764, 765, 780, 782, 811, 843, 846, 846, 852], "ζ = 1/2*": [44, 63, 80, 110, 117, 132, 143, 153, 167, 182, 191, 197, 212, 213, 226, 233, 239, 240, 249, 255, 269, 271, 274, 279, 298, 304, 308, 327, 334, 339, 349, 359, 364, 370, 376, 379, 395, 403, 435, 445, 456, 460, 469, 515, 547, 568, 581, 596, 695, 709, 739, 764, 765, 776, 787, 811, 824, 841, 852, 882], "ζ = 1": [57, 80, 99, 103, 114, 138, 142, 177, 178, 184, 193, 205, 209, 210, 211, 230, 233, 241, 249, 254, 256, 264, 275, 289, 298, 299, 318, 327, 332, 334, 352, 358, 360, 366, 380, 390, 403, 408, 440, 444, 449, 455, 464, 518, 536, 572, 580, 600, 697, 711, 727, 763, 765, 773, 796, 806, 819, 841, 855, 896]}, "(0, ζ, 0)": {"ζ = 0": [0, 0, 0, 86, 109, 142, 158, 160, 174, 175, 184, 198, 211, 220, 223, 229, 233, 240, 255, 259, 261, 264, 273, 283, 284, 303, 310, 322, 332, 343, 348, 362, 363, 372, 381, 384, 399, 411, 437, 451, 457, 466, 487, 521, 541, 560, 591, 591, 689, 699, 707, 749, 764, 765, 782, 817, 843, 846, 846, 895], "ζ = 1/2*": [43, 79, 80, 104, 107, 131, 148, 157, 171, 184, 189, 198, 199, 216, 227, 228, 233, 237, 255, 259, 267, 268, 270, 279, 290, 308, 310, 322, 337, 343, 350, 361, 362, 363, 382, 388, 393, 407, 434, 443, 458, 472, 474, 514, 540, 569, 587, 595, 699, 699, 714, 761, 765, 766, 781, 818, 829, 845, 852, 897], "ζ = 1": [57, 80, 99, 103, 114, 138, 142, 177, 178, 184, 193, 205, 209, 210, 211, 230, 233, 241, 249, 254, 256, 264, 275, 289, 298, 299, 318, 327, 332, 334, 352, 358, 360, 366, 380, 390, 403, 408, 440, 444, 449, 455, 464, 518, 536, 572, 580, 600, 697, 711, 727, 763, 765, 773, 796, 806, 819, 841, 855, 896]}, "(0, 0, ζ)": {"ζ = 0": [0, 0, 0, 86, 109, 144, 158, 160, 170, 174, 185, 198, 211, 220, 223, 229, 233, 242, 247, 256, 264, 264, 273, 283, 284, 302, 303, 325, 329, 343, 351, 351, 362, 372, 372, 384, 399, 424, 437, 457, 466, 484, 487, 503, 548, 560, 583, 591, 695, 704, 707, 749, 764, 782, 811, 815, 843, 844, 846, 846], "ζ = 1/4*": [52, 55, 104, 114, 119, 141, 151, 162, 167, 174, 187, 196, 201, 220, 222, 224, 227, 235, 247, 252, 260, 261, 267, 270, 287, 293, 316, 318, 324, 337, 345, 350, 359, 363, 385, 390, 415, 416, 429, 462, 466, 468, 496, 512, 556, 566, 584, 591, 693, 699, 715, 745, 767, 781, 811, 818, 832, 843, 847, 854], "ζ = 1/2": [95, 95, 112, 112, 140, 140, 157, 157, 182, 182, 190, 190, 203, 203, 221, 221, 230, 230, 248, 248, 253, 253, 269, 269, 287, 287, 304, 304, 325, 325, 344, 344, 364, 364, 392, 392, 419, 419, 437, 437, 468, 468, 511, 511, 575, 575, 581, 581, 694, 694, 731, 731, 777, 777, 814, 814, 836, 836, 854, 854]}}, "density_of_states": {"bin_width_cm-1": 50, "percent_of_modes": [0, 3, 7, 9, 12, 11, 9, 8, 6, 5, 2, 6, 0, 2, 4, 5, 6, 3]}, "mean_frequency_cm-1": 400, "mean_frequency_by_element_cm-1": {"Li": 300, "Fe": 250, "Ge": 296, "O": 477}, "debye_temperature_of_the_mean_frequency_K": 768, "widest_gap_cm-1": 86, "branch_groups": [{"branches": 44, "range_cm-1": [0, 525], "kinetic_energy_percent": {"O": 51, "Ge": 22, "Fe": 13, "Li": 13}}, {"branches": 4, "range_cm-1": [536, 602], "kinetic_energy_percent": {"O": 74, "Ge": 23}}, {"branches": 12, "range_cm-1": [688, 897], "kinetic_energy_percent": {"O": 89, "Ge": 11}}], "zero_point_energy_meV_per_atom": 74.4, "vibrational_free_energy_meV_per_atom": {"50 K": 74, "100 K": 73, "200 K": 66, "298 K": 52, "600 K": -27, "1000 K": -185}, "vibrational_entropy_J_per_K_mol_atoms": {"50 K": 0.8, "100 K": 3.6, "200 K": 10.7, "298 K": 17.2, "600 K": 31.7, "1000 K": 43.7}, "isochoric_heat_capacity_J_per_K_mol_atoms": {"50 K": 2.0, "100 K": 6.8, "200 K": 14.1, "298 K": 18.1, "600 K": 22.7, "1000 K": 24.1}, "isochoric_specific_heat_at_298_K_J_per_g_K": 0.596, "mean_on_site_force_constant_N_per_m": {"Li": 40, "Fe": 255, "Ge": 574, "O": 265}, "rms_displacement_along_one_axis_at_298_K_Å": {"Li": 0.134, "Fe": 0.071, "Ge": 0.07, "O": 0.084}, "rms_displacement_along_one_axis_at_0_K_Å": {"Li": 0.095, "Fe": 0.039, "Ge": 0.036, "O": 0.055}, "rms_displacement_by_axis_at_298_K_Å": {"Li": {"a": 0.153, "b": 0.133, "c": 0.121}, "Fe": {"a": 0.072, "b": 0.072, "c": 0.071}, "Ge": {"a": 0.068, "b": 0.072, "c": 0.073}, "O": {"a": 0.083, "b": 0.086, "c": 0.083}}}, "ground_state": {"method": "r²SCAN+U", "program": "dft", "energy_above_hull_meV_per_atom": 13, "magnetic_order": "antiferromagnetic"}, "notes_on_the_results": {"notes": ["The zone's boundary is listed only where a wave doubles the cell. The softest mode there has 59% of its kinetic energy on Ge, 29% on O and 10% on Fe, and moves the atoms mostly along c. O moves furthest.", "The forces are those of its calculated antiferromagnetic order at 0 K.", "The remaining notes are on the crystal's structure and ground state.", "Another structure of this formula, a measured one (COD 9013617) in space group P2_1/c, lies 5 meV per atom below the crystal."]}, "run_times": {"this_property": ["r²SCAN+U single point, 139 runs (spin-polarised): from 17 s (20 atoms, 96 k-points) to 73 s (40 atoms, 48 k-points) on 16 vCPUs, summing to 91 min.", "PBEsol+U single point (20 atoms, 48 k-points, spin-polarised): 19 s on 4 vCPUs (AMD EPYC).", "PBEsol+U single point (20 atoms, 196 k-points, spin-polarised): 18 s on 16 vCPUs (AMD EPYC).", "PBEsol+U relaxation (20 atoms, 48 k-points, spin-polarised, 7 steps): 21 s on 16 vCPUs (AMD EPYC).", "PBEsol+U single point with band energies, 2 runs (20 atoms, 196 k-points, spin-polarised): 12 s (bands at 10 k-points) and 38 s (bands at 90 k-points) on 16 vCPUs (AMD EPYC).", "PBEsol+U DFPT permittivity and Born charges with their ground state (20 atoms, 75 k-points, further k-points of its own for the field's response, spin-polarised): 59 s on 16 vCPUs (AMD EPYC).", "phonopy, phonon spectrum and thermal properties from given force constants (20 atoms): 8 s on 4 vCPUs (AMD EPYC).", "phonopy, phonon density of states from given force constants (20 atoms): 4 s on 4 vCPUs (AMD EPYC).", "phonopy, phonon dispersion from given force constants (20 atoms): 2 s on 4 vCPUs (AMD EPYC).", "Together these used 25 vCPU-hours."]}}